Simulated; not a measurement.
{"formula": "CuAuO2", "space_group": "C2/m", "property": "orbital make-up of the electronic states", "method": {"name": "r²SCAN, with Löwdin's projections of the states", "program": "our DFT code", "known_error": "In our tests on 61 crystals, our DFT code and VASP agreed within 0.05 eV on a centre and 1 point on a share nine times in ten, but another choice of orbitals often changes a share by 10 to 60% of itself, and typically moves a centre by 0.1 eV, or by 0.3 for an early metal's d and 0.7 for a metal's p."}, "notes": ["Our DFT code projects the states on free atoms' orbitals, made orthogonal by Löwdin's method, and our own script averages over energy, so counts and shares are approximate.", "A shell's centre is the mean energy of the middle 80% of its filled states, over all its element's atoms, and its marks are the means around their 10% and 90% points. Its count includes its share of the bonds, so a formally empty shell has one too.", "What a shell has below the lowest energy that is counted, as in the 2s bands of N, O and F, is left out, so its count can be short.", "Energies are from the Fermi level, and states are counted down to −12 eV. A shell may have gaps between its marks, so its centre is a mean and needn't be a level. Weight in a distant band can pull a mark far out, and the centre too.", "Densities of states are of both spins, and are converged to about 5%, except beside narrow peaks and in dips. Those at the Fermi level are averaged over about 0.1 eV, so beside a steep edge they take in its tail.", "The rest of the states lies in shells that aren't named, such as most elements' outer s, or in no orbital, as between the atoms. Most metals' empty p shells aren't projected on, so their neighbours' counts and shares take in part of that weight.", "These states are calculated without spin–orbit coupling, which would split Au 5d.", "The remaining notes are on the crystal's structure and ground state.", "r²SCAN binds monovalent Cu in oxides too weakly against divalent Cu and the metal, by about 0.1 eV for each Cu atom in our test against measurement. So it makes Cu₂O unstable against CuO and Cu, though the real one is stable.", "Without a U, r²SCAN can turn an insulating oxide or halide with moments into a metal.", "r²SCAN can give a metal moments that are too large, or that the real one lacks, and can choose the wrong order."], "caution": "The crystal's structure or ground state is in some doubt; see the notes after the results.", "values": {"filled_shells": {"Cu 3d": {"electrons_per_atom": 9.1, "centre_eV": -3.19, "lower_mark_eV": -6.0, "upper_mark_eV": -1.4}, "Au 5d": {"electrons_per_atom": 9.3, "centre_eV": -3.79, "lower_mark_eV": -6.3, "upper_mark_eV": -1.8}, "O 2p": {"electrons_per_atom": 5.0, "centre_eV": -4.46, "lower_mark_eV": -7.2, "upper_mark_eV": -1.3}}, "states_at_the_fermi_level_per_eV_per_atom": 0.47, "mean_states_per_eV_per_atom_in_ranges_from_the_fermi_level": {"−1.5 to 0 eV": 0.55, "−0.3 to 0 eV": 0.32, "0 to 0.3 eV": 0.4, "0 to 1.5 eV": 0.33}, "shares_at_the_fermi_level_percent": {"O 2p": 45, "Cu 3d": 32, "Au 5d": 15, "the rest": 8}, "states_at_the_fermi_level_per_eV_per_atom_of_its_element": {"Cu 3d": 0.6, "Au 5d": 0.27, "O 2p": 0.42}}, "structure": {"cell": {"a": 6.045, "b": 2.787, "c": 6.08, "beta": 97.59}, "sites": [["Cu", "2a", 0, 0, 0], ["Au", "2d", 0, 0.5, 0.5], ["O", "4i", 0.4102, 0, 0.1716]], "relaxed_in": "r²SCAN", "starting_structure": "a calculated one from the Materials Project"}, "ground_state": {"method": "r²SCAN", "program": "our DFT code", "energy_above_hull_meV_per_atom": 24, "magnetic_order": "ferromagnetic", "kind_of_order_is_decided_in_this_method": false}, "notes_on_the_results": {"notes": ["Within 1.5 eV of the Fermi level the density of states, per eV and atom and averaged over about 0.1 eV, is highest (1.04) at −1.40 eV. Within 1.5 eV of the Fermi level it is lowest (0.063) at the upper end of that range.", "The remaining notes are on the crystal's structure and ground state.", "The crystal lies 24 meV per atom above another structure of this formula, one built by analogy with a form of AgCuO₂, in space group P6_3/mmc.", "The magnetic order is undecided, since the lowest states are too close to rank with confidence."]}, "run_times": {"this_property": ["Our DFT code, r²SCAN single point with density of states (4 atoms, 1,176 k-points, 7,436-point k-mesh for the density of states, spin-polarised): 39 s on 16 vCPUs (AMD EPYC)."]}}